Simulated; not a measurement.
{"formula": "Rb2KLuI6", "space_group": "Fm-3m", "property": "electric field gradients and quadrupole couplings", "method": {"name": "r²SCAN+rVV10", "program": "dft", "known_error": "In our tests on 74 crystals, 83 quadrupole couplings of various elements lay typically 10% from the measured ones, and within 25% four times in five, though small ones can be far off."}, "notes": ["The gradients are for atoms at rest. Vzz is the tensor's principal value of largest size. A coupling is the size of eQVzz/h, for the isotope's tabulated quadrupole moment Q (Stone, IAEA, INDC(NDS)-0833, 2021).", "Spin–orbit coupling is left out, which can move the gradients at and beside Lu and I. In our tests it moved some heavy elements' by next to nothing, and Bi's in Bi₂Se₃ by over half.", "The remaining notes are on the crystal's structure and ground state.", "The gap of a halide in r²SCAN+rVV10 is typically 25 to 35% too narrow, by our tests.", "With spin–orbit coupling a gap in r²SCAN+rVV10 is usually too narrow, so it needn't be nearer the real one than the gap without."], "values": {"sites": {"Rb": {"Vzz_1e21_V_per_m2": 0.0}, "K": {"Vzz_1e21_V_per_m2": 0.0}, "Lu": {"Vzz_1e21_V_per_m2": 0.0}, "I": {"Vzz_1e21_V_per_m2": 12.5, "asymmetry": 0.0, "Vzz_axis": "along ⟨100⟩ (along its bonds to K and Lu)", "isotope": "127I", "quadrupole_coupling_size_MHz": 207, "highest_NQR_line_MHz": 62.2}}}, "structure": {"cell": {"a": 12.381}, "sites": [["Rb", "8c", 0.25, 0.25, 0.25], ["K", "4a", 0, 0, 0], ["Lu", "4b", 0.5, 0.5, 0.5], ["I", "24e", 0.2627, 0, 0]], "relaxed_in": "r²SCAN+rVV10", "starting_structure": "a guess, made by putting other elements into a known structure and scaling its cell"}, "ground_state": {"method": "r²SCAN+rVV10", "program": "dft", "energy_above_hull_meV_per_atom": 74, "magnetic_order": "none"}, "notes_on_the_results": {"notes": ["Among the atoms of I, Vzz lies along 3 different directions.", "By Löwdin's projections, I's p orbital along the axis of Vzz holds 1.76 electrons, and the two across it 1.89 each on average. These counts move charge from anions to cations, so they compare only between sites with like neighbours, and to about 0.03 electron. In our tests an imbalance of under 0.2 electron followed the gradient poorly."]}, "run_times": {"this_property": ["r²SCAN+rVV10 single point with electric field gradients (10 atoms, 5×5×5 k-mesh): 36 s on 4 vCPUs (Intel Xeon).", "r²SCAN+rVV10 single point (10 atoms, 5×5×5 k-mesh): 47 s on 4 vCPUs (Intel Xeon).", "Together these used 5.5 vCPU-minutes."]}}